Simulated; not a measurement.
{"formula": "TiFe4Sn", "space_group": "F-43m", "property": "surface energy and work function", "of": {"face": "(1 1 0)", "terminations": ["TiFe2Sn, with 2 Fe at 1.22 Å beneath it as cut", "2 Fe, with TiFe2Sn at 1.22 Å beneath it as cut"]}, "method": {"name": "r²SCAN on a slab", "program": "dft", "known_error": "In our r²SCAN tests on four faces of Fe and Ni, work functions were 0.25 to 1.0 eV too low, and Fe's mean surface energy matched measurement; other magnets' are untested."}, "notes": ["The slab was started in the crystal's magnetic order, and no other was tried at the face.", "The surface stress is rough: in our test on one face of a metal, it went from 0.8 to 1.9 N/m with the mesh and the thickness.", "The moments are sizes, for each element's outermost atoms, however deep those lie. Each is within a sphere whose radius is about 0.4 of its atom's shortest bond, so a change in that bond at the face changes the value by that alone.", "The cut breaks 20.7 Fe–Sn (2.87 Å), 20.7 Ti–Fe (2.87 Å), 17.7 Fe–Fe (2.45 Å) and 5.9 Ti–Sn (3.00 Å) bonds per nm², for the two new faces together.", "The slab's two sides differ, so its energy and stress are their means, and any pair of numbers is in the order of the terminations.", "The slab is bare and stoichiometric. A learned potential (PET-OMat) chose its cut and starting positions, from which r²SCAN relaxed it, with its middle held. A reconstruction may have been missed, and no other thickness was tried.", "The values leave out spin–orbit coupling.", "The remaining notes are on the crystal's structure and ground state.", "r²SCAN puts the magnetic metals Cr, Fe and Co too low in energy beside many of their compounds, so one that has been made can seem unstable, most of all where that element is among its competing phases.", "r²SCAN can give a metal moments that are too large, or that the real one lacks, and can choose the wrong order."], "values": {"mean_surface_energy_J_per_m2": 2.0, "work_function_eV": [4.08, 3.75], "mean_tensile_surface_stress_averaged_over_directions_N_per_m": 1.0, "outer_atoms_move_out_from_slab_middle_A": [{"Fe": -0.02, "Sn": -0.01, "Ti": -0.17}, {"Fe": -0.07}], "moment_within_spheres_of_topmost_atoms_μB": [{"Fe": 2.94, "Ti": 1.16}, {"Fe": 2.98, "Ti": 1.27}], "their_moment_within_spheres_in_the_crystal_μB": [{"Fe": 2.55, "Ti": 1.26}, {"Fe": 2.55, "Ti": 1.26}]}, "structure": {"cell": {"a": 6.923}, "sites": [["Ti", "4a", 0, 0, 0], ["Fe", "16e", 0.6251, 0.6251, 0.6251], ["Sn", "4c", 0.25, 0.25, 0.25]], "relaxed_in": "r²SCAN", "starting_structure": "a calculated one from the Alexandria database", "slab": {"atoms": 30, "thickness_A": 12.2, "surface_cell": {"a": 4.89, "b": 6.92, "gamma": 90.0}}}, "ground_state": {"method": "r²SCAN", "program": "dft", "energy_above_hull_meV_per_atom": 6, "magnetic_order": "ferrimagnetic"}, "notes_on_the_results": {"notes": ["Another cut of this face gives 1.95 J/m²."]}, "run_times": {"this_property": ["The learned potential PET-OMat, first guess at the structure, which DFT may not use (6 atoms): 12 s on 4 vCPUs (AMD EPYC).", "The learned potential PET-OMat, screening and relaxations of candidate slabs, 3 runs (at most 96 atoms): from 31 s (1 face) to 2.4 min (7 faces) on 16 vCPUs, summing to 3.5 min.", "r²SCAN relaxation in a fixed cell, 6 runs (spin-polarised, cell with vacuum): from 56 s (18 atoms, 64 k-points, 4 steps) to 4.8 min (36 atoms, 36 k-points, 5 steps) on 16 vCPUs (Intel Xeon), summing to 16 min.", "r²SCAN single point, 8 runs (spin-polarised): from 35 s (18 atoms, 144 k-points, cell with vacuum) to 5.0 min (36 atoms, 84 k-points, cell with vacuum) on 16 vCPUs (Intel Xeon), summing to 24 min.", "r²SCAN single point, 3 runs (6 atoms, spin-polarised): from 3.4 min (2,736 k-points) to 5.8 min (2,592 k-points) on 4 vCPUs (Intel Xeon), summing to 13 min.", "Together these used 12 vCPU-hours.", "These runs were for 6 cuts of its faces together."]}}